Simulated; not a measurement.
{"formula": "Mg4CrRh5", "space_group": "P4/mmm", "property": "relaxed structure and formation energy", "method": {"name": "r²SCAN", "program": "dft", "known_error": "On magnetic metals in our tests, it missed measured formation enthalpies by 0.08 eV per atom and volumes by 2% on average. Its competing phases and elements may have used any of our builds. Put on one zero, their energies agreed within 0.13 meV per atom in nine of ten, but about one magnetic run in fifty ended in another state."}, "notes": ["A learned potential took the relaxation's first steps, and DFT finished it. No distortion of lower symmetry was looked for, except any that an order of spins or orbitals brings, so the crystal may be unstable against one.", "The hull is built from a list of measured and predicted phases of these elements, in the same method. Most of those were relaxed by a learned potential and then loosely by DFT, which in a few left the potential's cell as it was.", "In our tests the cohesive energies of 22 transition metals missed by 0.4 eV per atom on average, and a compound carries its elements' errors in proportion.", "The states at the Fermi level are averaged over about 0.1 eV.", "A label such as Mg1 counts that element's sites, in the structure's order.", "The formation energy is relative to hcp Mg, antiferromagnetic bcc Cr and fcc Rh.", "Our list of phases has no other structure of this formula, so none was compared.", "r²SCAN puts the magnetic metals Cr, Fe and Co too low in energy beside many of their compounds, so one that has been made can seem unstable, most of all where that element is among its competing phases. In our tests, the formation energies of CoSb, Co₂P, Zr₂Co, HfCo₂, FeGe, FeSi and Cr₃Si lay about 0.1 to 0.2 eV per atom above measured ones, but those of Pt's alloys with Cr or Fe (CrPt₃, FePt, FePt₃ and Fe₃Pt) lay about as far below.", "r²SCAN can give a metal moments that are too large, or that the real one lacks, and can choose the wrong order."], "values": {"formation_energy_eV_per_atom": -0.411, "energy_above_hull_meV_per_atom": 17, "cohesive_energy_eV_per_atom": 4.16, "band_gap_eV": 0.0, "states_at_fermi_level_per_eV_per_atom": 0.54, "unenhanced_sommerfeld_coefficient_mJ_per_K2_per_mol_of_atoms": 1.26, "density_g_per_cm3": 7.6, "volume_Å3_per_atom": 14.5, "magnetic_order": "antiferromagnetic", "kind_of_order_is_decided_in_this_method": true, "net_moment_μB_per_formula_unit": 0.0, "dimensions_of_bonding": 3, "is_polar": false, "nearest_neighbours_Å": {"Cr–Rh": 2.6, "Mg–Rh": 2.65}, "neighbours": {"Mg1": "8 Rh (4 at 2.65 and 4 at 2.72 Å), 5 Mg (4 at 3.07 and 1 at 3.08 Å) and 1 Cr at 3.08 Å", "Mg2": "8 Rh at 2.67 Å and 6 Mg (4 at 3.07, 1 at 3.08 and 1 at 3.10 Å)", "Cr": "8 Rh at 2.60 Å, 4 Cr at 3.07 Å and 2 Mg at 3.08 Å", "Rh1": "8 Mg at 2.67 Å and 6 Rh (4 at 3.07 and 2 at 3.12 Å)", "Rh2": "4 Cr at 2.60 Å, 4 Mg at 2.72 Å and 5 Rh (1 at 2.87 and 4 at 3.07 Å)", "Rh3": "8 Mg (4 at 2.65 and 4 at 2.67 Å) and 6 Rh (4 at 3.07, 1 at 3.12 and 1 at 3.16 Å)"}, "lowest_mixture_of_other_formulas": [{"formula": "Mg3CrRh4", "space_group": "P4/mmm", "share_of_atoms": 0.8, "formation_energy_eV_per_atom": -0.418, "structure_is_from": "our own calculations"}, {"formula": "MgRh", "space_group": "Pm-3m", "share_of_atoms": 0.2, "formation_energy_eV_per_atom": -0.467, "structure_is_from": "the Materials Project"}], "energy_above_that_mixture_meV_per_atom": 17}, "structure": {"cell": {"a": 3.066, "c": 15.426}, "sites": [["Mg", "2g", 0, 0, 0.1997], ["Mg", "2g", 0, 0, 0.3994], ["Cr", "1a", 0, 0, 0], ["Rh", "1d", 0.5, 0.5, 0.5], ["Rh", "2h", 0.5, 0.5, 0.0929], ["Rh", "2h", 0.5, 0.5, 0.298]], "relaxed_in": "r²SCAN", "before_relaxation": {"source": "a calculated one from the Alexandria database", "space_group": "P4/mmm", "cell": {"a": 3.085, "c": 15.573}, "sites": [["Mg", "2g", 0, 0, 0.1997], ["Mg", "2g", 0, 0, 0.3987], ["Cr", "1a", 0, 0, 0], ["Rh", "1d", 0.5, 0.5, 0.5], ["Rh", "2h", 0.5, 0.5, 0.0919], ["Rh", "2h", 0.5, 0.5, 0.2973]]}}, "run_times": {"relaxation_and_ground_state": ["The learned potential PET-OMat, first guess at the structure, which DFT may not use (10 atoms): 9 s on 4 vCPUs (AMD EPYC).", "r²SCAN single point, 7 runs (10 atoms): from 11 s (324 k-points, light settings) to 37 s (576 k-points, spin-polarised) on 4 vCPUs (AMD EPYC), summing to 2.7 min.", "r²SCAN single point, 8 runs (spin-polarised): from 11 s (20 atoms, 196 k-points, light settings) to 85 s (40 atoms, 128 k-points, light settings) on 16 vCPUs, summing to 3.7 min.", "r²SCAN relaxation, 2 runs (288 k-points, spin-polarised): 14 s (10 atoms, 5 steps) and 38 s (20 atoms, 4 steps) on 16 vCPUs (AMD EPYC).", "r²SCAN single point with band energies (20 atoms, 288 k-points, bands at 164 k-points, spin-polarised): 66 s on 16 vCPUs (AMD EPYC).", "Together these used 1.7 vCPU-hours."]}}